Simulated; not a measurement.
{"formula": "AgZn3GaS5", "space_group": "P1", "property": "point defect", "of": {"defect": "Zn on Ga's site", "site": ["Ga", "1a", 0.0052, 0.1915, 0.6002]}, "method": {"name": "HSE06 supercell at one k-point, with the atoms held where r²SCAN left them after a search in PBEsol, and corrected for its size", "program": "VASP 6.6.1, with our DFT code for the band gap and the permittivities, and pydefect 0.10.1 for the correction", "known_error": "This sort of defect wasn't checked systematically, but donors' levels deeper than 0.1 eV were 0.3 eV from measured ones on average, and anion vacancies' 0.5 eV."}, "notes": ["Charges from +1 to −1 were calculated, in a supercell of 80 atoms whose images lie 12.0 Å apart. There, at one mean-value k-point, away from Γ, VASP relaxed eleven defect structures with PBEsol, and then, with r²SCAN, the best at each charge that the defect held. A relaxation stops, often at its first step in the second functional, once it is predicted to gain under 4 meV more in the first or 8 meV in the second, and that gain is counted. One that runs out of steps may have up to 50 meV left. The size correction (after Kumagai and Oba) uses a static permittivity of 8.5 to 8.9 by axis. Of two sites it is on the one that is lowest at a charge of −1, by 0.14 eV in PBEsol. Its other charges were started only there, and on another site its levels may differ.", "This Zn has no valence electron left to give once the defect's charge is −1, so at +1 the further holes are on the host's atoms. Only the nearest neighbours are listed, so longer bonds may be left out.", "The remaining notes are on the crystal's structure and ground state.", "r²SCAN puts Cu's and Ag's filled d levels too high, so such a compound's gap is typically 0.6 to 1.1 eV too narrow, and can close."], "caution": "Some of these results are doubtful; see the notes after them.", "structure": {"cell": {"a": 6.339, "b": 6.667, "c": 10.193, "alpha": 70.97, "beta": 90, "gamma": 89.96}, "sites": [["Ag", "1a", 0, 0, 0], ["Ag", "1a", 0.4981, 0.1329, 0.4015], ["Zn", "1a", 0.0056, 0.7866, 0.407], ["Zn", "1a", 0.0064, 0.4077, 0.1982], ["Zn", "1a", 0.497, 0.3434, 0.9973], ["Zn", "1a", 0.5087, 0.9243, 0.8072], ["Zn", "1a", 0.512, 0.5241, 0.6027], ["Zn", "1a", 1.0029, 0.596, 0.8029], ["Ga", "1a", 0.0052, 0.1915, 0.6002], ["Ga", "1a", 0.5057, 0.7268, 0.2027], ["S", "1a", 0.1007, 0.1283, 0.4016], ["S", "1a", 0.1356, 0.5154, 0.6051], ["S", "1a", 0.1349, 0.3567, 1.0011], ["S", "1a", 0.1393, 0.9303, 0.784], ["S", "1a", 0.1457, 0.7206, 0.2161], ["S", "1a", 0.6025, 0.9985, 0.0085], ["S", "1a", 0.6338, 0.6, 0.7976], ["S", "1a", 0.6369, 0.7737, 0.4], ["S", "1a", 0.6377, 0.4181, 0.1877], ["S", "1a", 0.6456, 0.1926, 0.6179]], "relaxed_in": "r²SCAN", "starting_structure": "a calculated one from the Materials Project"}, "values": {"host_band_gap_eV": 2.85, "stable_charges": null, "transition_levels": [{"charges": "+1/-1", "above_valence_band_eV": null, "below_conduction_band_eV": null}]}, "ground_state": {"method": "r²SCAN", "program": "our DFT code", "energy_above_hull_meV_per_atom": 13, "magnetic_order": "none"}, "notes_on_the_results": {"notes": ["VASP then ran HSE06 on two of the defect's structures and on the perfect cell, with the atoms held. Those are the states that were stable in r²SCAN or might become so, and the hybrid hasn't tested any other charge. The valence-band top is the perfect cell's highest level, moved by r²SCAN's step from its k-point to the true top, and the gap of 2.9 eV is HSE06's by our DFT code.", "As the Fermi level rises through the gap, the defect's charge seems to go from +1 to −1. (+1/−1) isn't settled: at a charge of 0, the search for a trapped hole found only one that has at most a quarter of its orbital on any one atom, and whose depth this method can't give. Whatever that state's energy, the charges +1 and −1 cross 0.29 eV above the valence-band top and 2.56 eV below the conduction-band bottom, so the acceptor level is at least that deep. The charge of +1 may not be stable at all, since the state at a charge of 0 may lie lower.", "Counting from the valence-band top, the study from r²SCAN's energies, in the same gap, has (+1/−1) unsettled at 0.22 eV.", "At a charge of −1, it has 4 S at 2.31 to 2.37 Å, where Ga had 4 S at 2.27 to 2.33 Å. At a charge of +1, it has 4 S at 2.21 to 2.43 Å, where Ga had 4 S at 2.27 to 2.33 Å, and lies 0.5 Å off the site, and one S atom has moved 1.0 Å off its site, and two S have formed a bond of 2.14 Å.", "HSE06 often makes so wide a gap too narrow, by a few tenths of an eV or, in the widest, by over 2 eV, so levels may lie further from one edge or both than is given, and one just inside the true gap may be missed."]}, "run_times": {"this_property": ["Our DFT code, r²SCAN single point (20 atoms, 24 k-points): 15 s on 4 vCPUs (AMD EPYC 9R45).", "Our DFT code, HSE06 single point (20 atoms, 24 k-points): 3.4 min on 16 vCPUs (AMD EPYC).", "Our DFT code, r²SCAN single point with band energies (20 atoms, 75 k-points, bands at 4 k-points): 51 s on 4 vCPUs (AMD EPYC 9R45).", "Our DFT code, r²SCAN DFPT Γ-point phonons, permittivity and Born charges with their ground state (20 atoms, 36 k-points, further k-points of its own for the field's response): 3.8 min on 16 vCPUs (AMD EPYC).", "pydefect, finite-size charge corrections, 15 runs: 2 to 4 s each on 4 vCPUs, summing to 34 s.", "Its runs, timed or not, include those on the perfect crystal, and the semilocal search for the defect's structures."]}}